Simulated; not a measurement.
{"formula": "AgF", "space_group": "P6_3/mmc", "property": "surface energy and band edges", "of": {"face": "(1 0 -1 1)", "termination": "half a plane of F, with Ag at 1.05 Å beneath it as cut"}, "method": {"name": "r²SCAN on a slab, with HSE06 for the band edges that are marked so", "program": "dft", "known_error": "In our tests on ten faces, ionisation energies were on average 0.4 eV off in HSE06 and 0.8 in r²SCAN, and up to 1.1 and 1.7 too low (MgO), and seven faces' affinities 0.3 and 0.4 eV off on average, and up to 0.9 and 1.2; the surface energy is untested."}, "notes": ["The cut leaves half of one plane on each side, and a face that ends in a whole plane can have very different values.", "The cut breaks 22.3 Ag–F (2.45 Å) bonds per nm², besides 17.8 Ag–Ag (3.15 Å) contacts, for the two new faces together.", "The slab is bare and stoichiometric. A learned potential (PET-OMat) chose its cut and starting positions, from which r²SCAN relaxed it, with its middle held. A reconstruction may have been missed.", "The remaining notes are on the crystal's structure and ground state.", "r²SCAN puts Cu's and Ag's filled d levels too high, so such a compound's gap is typically 1 to 2 eV too narrow, and can close."], "values": {"surface_energy_J_per_m2": 0.46, "ionisation_energy_eV": 6.32, "electron_affinity_eV": 6.08, "ionisation_energy_hse06_eV": 7.31, "electron_affinity_hse06_eV": 5.8, "gap_at_face_eV": 0.24, "tensile_surface_stress_averaged_over_directions_N_per_m": 0.3, "outer_atoms_move_out_from_slab_middle_A": {"F": -0.39}}, "structure": {"cell": {"a": 3.155, "c": 6.577}, "sites": [["Ag", "2c", "1/3", "2/3", 0.25], ["F", "2a", 0, 0, 0]], "relaxed_in": "r²SCAN", "starting_structure": "a calculated one from the Materials Cloud three-dimensional crystals database, as copied in the data set Massive Atomic Diversity", "slab": {"atoms": 64, "thickness_A": 20.2, "surface_cell": {"a": 6.31, "b": 7.29, "gamma": 77.5}}}, "ground_state": {"method": "r²SCAN", "program": "dft", "energy_above_hull_meV_per_atom": 0, "magnetic_order": "none"}, "run_times": {"this_property": ["The learned potential PET-OMat, first guess at the structure, which DFT may not use (4 atoms): 7 s on 4 vCPUs (Intel Xeon).", "The learned potential PET-OMat, screening and relaxations of candidate slabs, 4 runs (at most 128 atoms): from 60 s (1 face) to 6.6 min (13 faces) on 16 vCPUs (AMD EPYC), summing to 11 min.", "r²SCAN relaxation in a fixed cell, 9 runs (cell with vacuum): from 27 s (24 atoms, 28 k-points, 5 steps) to 2.3 min (64 atoms, 16 k-points, 4 steps) on 16 vCPUs (Intel Xeon), summing to 8.7 min.", "r²SCAN single point, 9 runs (cell with vacuum): from 9 s (48 atoms, 9 k-points) to 1.8 min (64 atoms, 20 k-points) on 16 vCPUs, summing to 6.2 min.", "r²SCAN single point, 7 runs: from 15 s (8 atoms, 324 k-points) to 47 s (4 atoms, 3,888 k-points) on 4 vCPUs (Intel Xeon), summing to 3.2 min.", "HSE06 single point with band energies (4 atoms, 324 k-points, bands at 3 k-points): 7 s on 16 vCPUs (AMD EPYC).", "r²SCAN single point with band energies, 2 runs (4 atoms, bands at 1 k-point): 5 s (324 k-points) and 5 s (405 k-points) on 4 vCPUs (Intel Xeon).", "r²SCAN single point with band energies, 3 runs (cell with vacuum): from 46 s (64 atoms, 20 k-points, bands at 20 k-points) to 1.7 min (24 atoms, 54 k-points, bands at 53 k-points) on 16 vCPUs, summing to 3.7 min.", "HSE06 single point, 4 runs (cell with vacuum): from 39 s (24 atoms, 28 k-points) to 3.4 min (48 atoms, 9 k-points) on 16 vCPUs, summing to 6.9 min.", "Together these used 10 vCPU-hours.", "These runs were for 4 cuts of its faces together."]}}